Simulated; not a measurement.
{"formula": "Y4PtSe2S", "space_group": "P2/m", "property": "band gap", "method": {"name": "HSE06, without phonons or spin–orbit coupling, but for the values that name the coupling", "program": "dft", "known_error": "In our tests HSE06 closed several narrow gaps, of up to 0.3 eV, and an optical one of 0.75 eV. A zero can also be false where the real crystal has a lower symmetry."}, "notes": ["The calculation keeps the crystal's symmetry, so it could miss a gap that needs orbitals or charges to order, or atoms to pair."], "structure": {"cell": {"a": 7.087, "b": 3.983, "c": 7.128, "beta": 109.24}, "sites": [["Y", "2m", 0.254, 0, 0.7645], ["Y", "2n", 0.2368, 0.5, 0.2298], ["Pt", "1a", 0, 0, 0], ["Se", "1f", 0, 0.5, 0.5], ["Se", "1g", 0.5, 0, 0.5], ["S", "1e", 0.5, 0.5, 0]], "relaxed_in": "r²SCAN", "starting_structure": "a calculated one from the Alexandria database"}, "values": {"band_gap_eV": 0.0, "band_gap_with_spin_orbit_eV": 0.0}, "ground_state": {"method": "r²SCAN", "program": "dft", "energy_above_hull_meV_per_atom": 24, "band_gap_eV": 0.0, "band_gap_with_spin_orbit_eV": 0.0, "magnetic_order": "none"}, "notes_on_the_results": {"notes": ["When HSE06 is made self-consistent with spin–orbit coupling, there is still no gap."]}, "run_times": {"this_property": ["HSE06 single point with band energies (8 atoms, 80 k-points, bands at 13 k-points): 23 s on 16 vCPUs (AMD EPYC).", "HSE06 single point (8 atoms, 80 k-points): 17 s on 16 vCPUs (AMD EPYC).", "r²SCAN+SOC single point with band energies (8 atoms, 144 k-points, with a search for the band edges over many further k-points): 20 s on 16 vCPUs (AMD EPYC).", "HSE06+SOC single point with band energies (8 atoms, 80 k-points, bands at 3 k-points): 3.4 min on 16 vCPUs (AMD EPYC).", "Together these used 71 vCPU-minutes."]}}